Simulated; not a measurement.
{"material": "amorphous Y₀.₉La₀.₁O₁.₅ on 4H-SiC", "family": "amorphous insulators on GaN and silicon carbide", "design": {"channel": "4H-SiC", "host": "Y", "guest": "La", "share": 0.1, "nitrogen": 0}, "what": "one periodic stack of partly crystallised Y₀.₉La₀.₁O₁.₅ and 4H-SiC(0001), with two interfaces", "formula": "La4Y32C120H24O66Si120", "method": "Quenched from the melt with the learned potential PET-MAD, and partly relaxed in r²SCAN with the channel's inner planes held. The barriers use this stack's line-up, HSE06 edges for the channel, and dielectric-dependent PBE0 edges for the vibrating glass. The channel is two mirrored halves, whose backs are capped with hydrogen and face each other across a gap.", "check_against_measurements": {"summary": "Barriers for holes were compared with 18 photoemission values from three groups, mostly of simple oxides on GaN. A change of insulator within one group's values was 0.63 eV off, against 1.03 eV for predicting no change, but among the metal oxides alone it was hardly better than predicting no change. Barriers for electrons failed the same check (1.6 eV off, no better than no change), and oxynitrides, the interface's own dipole and the other properties are unchecked.", "properties": {"barrier for holes": {"bar": "missed, with an error in a change of 0.63 eV, where 0.5 was allowed and predicting no change gives 1.03", "least_change_taken_as_resolved": "0.65 eV"}}, "failed": {"barrier for electrons": "an error in a change of 1.63 eV, against a bar of 0.50 and 1.60 for predicting no change"}}, "known_limit": "Against 12 measured cases on GaN and SiC, ten of this method's conduction edges were within about 0.8 eV, as often high as low. MgO's was about 3 eV too low, and that of an oxide of Al and Ti 1.5 eV too high. So a change in the barrier for electrons between insulators was no better than predicting none.", "caveats": ["By our own rule, a cell is partly crystallised if its cations' strongest Bragg peak is over half a perfect crystal's. Glassy ones have 0.15 to 0.4 of it, and some lie between.", "The hybrid's gaps of these glasses can miss those of real films by about 2 eV either way. Silica's is 9.9 eV against a measured 8.9 (Afanas'ev and Stesmans, 2000), and MgO's barriers on GaN are 2.3 eV for holes and 0.1 for electrons, against a measured 1.2 and 2.8 (Supardan and colleagues, 2019)."], "caution": "Some of these results are doubtful; see the notes after them.", "quench_ps": 13.8, "partly_crystallised": true, "strongest_bragg_peak_of_the_cations": 0.554, "barriers_ev": {"electrons": -0.391, "holes": 2.817}, "r2scan_gap_at_one_k_point_ev": 1.884, "largest_force_left_ev_angstrom": 0.115, "structure_from_learned_potential": {"lattice_angstrom": [[9.228, 5.328, 0.0], [-9.228, 5.328, 0.0], [0.0, 0.0, 45.482]], "sites_fractional": [["Si", 0.0061, 0.4984, 0.6026], ["Si", 0.1684, 0.8364, 0.6041], ["Si", 0.9999, 0.9996, 0.602], ["Si", 0.1727, 0.3371, 0.604], ["Si", 0.3342, 0.6717, 0.6015], ["Si", 0.3348, 0.167, 0.6038], ["Si", 0.5027, 0.4997, 0.6034], ["Si", 0.6621, 0.8314, 0.6029], ["Si", 0.5059, 0.0088, 0.6029], ["Si", 0.671, 0.3373, 0.6046], ["Si", 0.8345, 0.6714, 0.6023], ["Si", 0.8359, 0.1657, 0.6036], ["C", 0.1668, 0.6693, 0.5889], ["C", 0.3344, 0.0018, 0.5893], ["C", 0.1689, 0.1682, 0.5897], ["C", 0.3374, 0.5036, 0.5893], ["C", 0.5008, 0.8381, 0.5885], ["C", 0.5022, 0.333, 0.5898], ["C", 0.6662, 0.6664, 0.5888], ["C", 0.8318, 0.9976, 0.589], ["C", 0.6724, 0.1729, 0.5894], ["C", 0.8373, 0.5029, 0.5901], ["C", 0.0025, 0.8347, 0.5887], ["C", 0.004, 0.3324, 0.5889], ["Si", 0.1664, 0.6673, 0.5473], ["Si", 0.3332, 0.0002, 0.5477], ["Si", 0.1671, 0.1671, 0.5477], ["Si", 0.334, 0.5004, 0.5475], ["Si", 0.5003, 0.8344, 0.5472], ["Si", 0.5004, 0.3329, 0.5478], ["Si", 0.6663, 0.6665, 0.5473], ["Si", 0.8328, 0.9995, 0.5475], ["Si", 0.6678, 0.1682, 0.5477], ["Si", 0.8338, 0.5001, 0.5478], ["Si", 0.0006, 0.8334, 0.5473], ["Si", 0.0007, 0.3329, 0.5475], ["C", 0.1667, 0.5, 0.5334], ["C", 0.3333, 0.8333, 0.5334], ["C", 0.1667, 1.0, 0.5334], ["C", 0.3333, 0.3333, 0.5334], ["C", 0.5, 0.6667, 0.5334], ["C", 0.5, 0.1667, 0.5334], ["C", 0.6667, 0.5, 0.5334], ["C", 0.8333, 0.8333, 0.5334], ["C", 0.6667, 1.0, 0.5334], ["C", 0.8333, 0.3333, 0.5334], ["C", 0.0, 0.6667, 0.5334], ["C", 0.0, 0.1667, 0.5334], ["Si", 0.1667, 0.5, 0.4918], ["Si", 0.3333, 0.8333, 0.4918], ["Si", 0.1667, 1.0, 0.4918], ["Si", 0.3333, 0.3333, 0.4918], ["Si", 0.5, 0.6667, 0.4918], ["Si", 0.5, 0.1667, 0.4918], ["Si", 0.6667, 0.5, 0.4918], ["Si", 0.8333, 0.8333, 0.4918], ["Si", 0.6667, 1.0, 0.4918], ["Si", 0.8333, 0.3333, 0.4918], ["Si", 0.0, 0.6667, 0.4918], ["Si", 0.0, 0.1667, 0.4918], ["C", 0.1667, 0.6667, 0.4779], ["C", 0.3333, 0.0, 0.4779], ["C", 0.1667, 0.1667, 0.4779], ["C", 0.3333, 0.5, 0.4779], ["C", 0.5, 0.8333, 0.4779], ["C", 0.5, 0.3333, 0.4779], ["C", 0.6667, 0.6667, 0.4779], ["C", 0.8333, 0.0, 0.4779], ["C", 0.6667, 0.1667, 0.4779], ["C", 0.8333, 0.5, 0.4779], ["C", 0.0, 0.8333, 0.4779], ["C", 0.0, 0.3333, 0.4779], ["Si", 0.1667, 0.6667, 0.4364], ["Si", 0.3333, 0.0, 0.4364], ["Si", 0.1667, 0.1667, 0.4364], ["Si", 0.3333, 0.5, 0.4364], ["Si", 0.5, 0.8333, 0.4364], ["Si", 0.5, 0.3333, 0.4364], ["Si", 0.6667, 0.6667, 0.4364], ["Si", 0.8333, 0.0, 0.4364], ["Si", 0.6667, 0.1667, 0.4364], ["Si", 0.8333, 0.5, 0.4364], ["Si", 0.0, 0.8333, 0.4364], ["Si", 0.0, 0.3333, 0.4364], ["C", 1.0, 0.5, 0.4227], ["C", 0.1667, 0.8333, 0.4227], ["C", 0.0, 0.0, 0.4227], ["C", 0.1667, 0.3333, 0.4227], ["C", 0.3333, 0.6667, 0.4227], ["C", 0.3333, 0.1667, 0.4227], ["C", 0.5, 0.5, 0.4227], ["C", 0.6667, 0.8333, 0.4227], ["C", 0.5, 1.0, 0.4227], ["C", 0.6667, 0.3333, 0.4227], ["C", 0.8333, 0.6667, 0.4227], ["C", 0.8333, 0.1667, 0.4227], ["Si", 1.0, 0.5, 0.3811], ["Si", 0.1667, 0.8333, 0.3811], ["Si", 0.0, 0.0, 0.3811], ["Si", 0.1667, 0.3333, 0.3811], ["Si", 0.3333, 0.6667, 0.3811], ["Si", 0.3333, 0.1667, 0.3811], ["Si", 0.5, 0.5, 0.3811], ["Si", 0.6667, 0.8333, 0.3811], ["Si", 0.5, 1.0, 0.3811], ["Si", 0.6667, 0.3333, 0.3811], ["Si", 0.8333, 0.6667, 0.3811], ["Si", 0.8333, 0.1667, 0.3811], ["C", 0.1667, 0.6667, 0.3672], ["C", 0.3333, 0.0, 0.3672], ["C", 0.1667, 0.1667, 0.3672], ["C", 0.3333, 0.5, 0.3672], ["C", 0.5, 0.8333, 0.3672], ["C", 0.5, 0.3333, 0.3672], ["C", 0.6667, 0.6667, 0.3672], ["C", 0.8333, 0.0, 0.3672], ["C", 0.6667, 0.1667, 0.3672], ["C", 0.8333, 0.5, 0.3672], ["C", 0.0, 0.8333, 0.3672], ["C", 0.0, 0.3333, 0.3672], ["H", 0.1667, 0.6667, 0.3437], ["H", 0.3333, 0.0, 0.3437], ["H", 0.1667, 0.1667, 0.3437], ["H", 0.3333, 0.5, 0.3437], ["H", 0.5, 0.8333, 0.3437], ["H", 0.5, 0.3333, 0.3437], ["H", 0.6667, 0.6667, 0.3437], ["H", 0.8333, 0.0, 0.3437], ["H", 0.6667, 0.1667, 0.3437], ["H", 0.8333, 0.5, 0.3437], ["H", 0.0, 0.8333, 0.3437], ["H", 0.0, 0.3333, 0.3437], ["Si", 0.9978, 0.5008, 0.0009], ["Si", 0.1646, 0.8328, 0.0004], ["Si", 0.002, 0.9999, 0.0002], ["Si", 0.163, 0.3312, 0.9998], ["Si", 0.3318, 0.6678, 0.9999], ["Si", 0.3296, 0.1642, 0.9995], ["Si", 0.4964, 0.4983, 0.9989], ["Si", 0.6664, 0.8338, 0.0005], ["Si", 0.5022, 0.0038, 0.0004], ["Si", 0.6698, 0.3344, 0.9993], ["Si", 0.8326, 0.6673, 0.9988], ["Si", 0.8329, 0.1669, 0.0006], ["C", 0.1659, 0.667, 0.0139], ["C", 0.3325, 0.9995, 0.0136], ["C", 0.1662, 0.1666, 0.0141], ["C", 0.3315, 0.5001, 0.0132], ["C", 0.4995, 0.8342, 0.0135], ["C", 0.4993, 0.3322, 0.0124], ["C", 0.6643, 0.6654, 0.0131], ["C", 0.834, 0.9999, 0.0136], ["C", 0.6678, 0.1683, 0.0144], ["C", 0.8322, 0.5016, 0.0138], ["C", 0.9987, 0.8325, 0.0139], ["C", 0.9983, 0.3338, 0.014], ["Si", 0.1666, 0.6667, 0.0555], ["Si", 0.3331, 0.0, 0.0553], ["Si", 0.1667, 0.1666, 0.0554], ["Si", 0.3332, 0.5001, 0.055], ["Si", 0.4999, 0.8333, 0.0553], ["Si", 0.4999, 0.3332, 0.0547], ["Si", 0.6662, 0.6662, 0.055], ["Si", 0.8335, 0.9999, 0.0553], ["Si", 0.667, 0.1672, 0.0555], ["Si", 0.8329, 0.5003, 0.0552], ["Si", 0.9996, 0.833, 0.0553], ["Si", 0.9996, 0.3334, 0.0554], ["C", 0.1667, 0.5, 0.0691], ["C", 0.3333, 0.8333, 0.0691], ["C", 0.1667, 1.0, 0.0691], ["C", 0.3333, 0.3333, 0.0691], ["C", 0.5, 0.6667, 0.0691], ["C", 0.5, 0.1667, 0.0691], ["C", 0.6667, 0.5, 0.0691], ["C", 0.8333, 0.8333, 0.0691], ["C", 0.6667, 1.0, 0.0691], ["C", 0.8333, 0.3333, 0.0691], ["C", 0.0, 0.6667, 0.0691], ["C", 0.0, 0.1667, 0.0691], ["Si", 0.1667, 0.5, 0.1107], ["Si", 0.3333, 0.8333, 0.1107], ["Si", 0.1667, 1.0, 0.1107], ["Si", 0.3333, 0.3333, 0.1107], ["Si", 0.5, 0.6667, 0.1107], ["Si", 0.5, 0.1667, 0.1107], ["Si", 0.6667, 0.5, 0.1107], ["Si", 0.8333, 0.8333, 0.1107], ["Si", 0.6667, 1.0, 0.1107], ["Si", 0.8333, 0.3333, 0.1107], ["Si", 0.0, 0.6667, 0.1107], ["Si", 0.0, 0.1667, 0.1107], ["C", 0.1667, 0.6667, 0.1246], ["C", 0.3333, 0.0, 0.1246], ["C", 0.1667, 0.1667, 0.1246], ["C", 0.3333, 0.5, 0.1246], ["C", 0.5, 0.8333, 0.1246], ["C", 0.5, 0.3333, 0.1246], ["C", 0.6667, 0.6667, 0.1246], ["C", 0.8333, 0.0, 0.1246], ["C", 0.6667, 0.1667, 0.1246], ["C", 0.8333, 0.5, 0.1246], ["C", 0.0, 0.8333, 0.1246], ["C", 0.0, 0.3333, 0.1246], ["Si", 0.1667, 0.6667, 0.1661], ["Si", 0.3333, 0.0, 0.1661], ["Si", 0.1667, 0.1667, 0.1661], ["Si", 0.3333, 0.5, 0.1661], ["Si", 0.5, 0.8333, 0.1661], ["Si", 0.5, 0.3333, 0.1661], ["Si", 0.6667, 0.6667, 0.1661], ["Si", 0.8333, 0.0, 0.1661], ["Si", 0.6667, 0.1667, 0.1661], ["Si", 0.8333, 0.5, 0.1661], ["Si", 0.0, 0.8333, 0.1661], ["Si", 0.0, 0.3333, 0.1661], ["C", 1.0, 0.5, 0.1798], ["C", 0.1667, 0.8333, 0.1798], ["C", 0.0, 0.0, 0.1798], ["C", 0.1667, 0.3333, 0.1798], ["C", 0.3333, 0.6667, 0.1798], ["C", 0.3333, 0.1667, 0.1798], ["C", 0.5, 0.5, 0.1798], ["C", 0.6667, 0.8333, 0.1798], ["C", 0.5, 1.0, 0.1798], ["C", 0.6667, 0.3333, 0.1798], ["C", 0.8333, 0.6667, 0.1798], ["C", 0.8333, 0.1667, 0.1798], ["Si", 1.0, 0.5, 0.2214], ["Si", 0.1667, 0.8333, 0.2214], ["Si", 0.0, 0.0, 0.2214], ["Si", 0.1667, 0.3333, 0.2214], ["Si", 0.3333, 0.6667, 0.2214], ["Si", 0.3333, 0.1667, 0.2214], ["Si", 0.5, 0.5, 0.2214], ["Si", 0.6667, 0.8333, 0.2214], ["Si", 0.5, 1.0, 0.2214], ["Si", 0.6667, 0.3333, 0.2214], ["Si", 0.8333, 0.6667, 0.2214], ["Si", 0.8333, 0.1667, 0.2214], ["C", 0.1667, 0.6667, 0.2353], ["C", 0.3333, 0.0, 0.2353], ["C", 0.1667, 0.1667, 0.2353], ["C", 0.3333, 0.5, 0.2353], ["C", 0.5, 0.8333, 0.2353], ["C", 0.5, 0.3333, 0.2353], ["C", 0.6667, 0.6667, 0.2353], ["C", 0.8333, 0.0, 0.2353], ["C", 0.6667, 0.1667, 0.2353], ["C", 0.8333, 0.5, 0.2353], ["C", 0.0, 0.8333, 0.2353], ["C", 0.0, 0.3333, 0.2353], ["H", 0.1667, 0.6667, 0.2588], ["H", 0.3333, 0.0, 0.2588], ["H", 0.1667, 0.1667, 0.2588], ["H", 0.3333, 0.5, 0.2588], ["H", 0.5, 0.8333, 0.2588], ["H", 0.5, 0.3333, 0.2588], ["H", 0.6667, 0.6667, 0.2588], ["H", 0.8333, 0.0, 0.2588], ["H", 0.6667, 0.1667, 0.2588], ["H", 0.8333, 0.5, 0.2588], ["H", 0.0, 0.8333, 0.2588], ["H", 0.0, 0.3333, 0.2588], ["O", 0.2859, 0.7383, 0.7536], ["O", 0.1024, 0.4578, 0.9128], ["O", 0.3299, 0.6816, 0.6374], ["Y", 0.8477, 0.5029, 0.8039], ["Y", 0.7657, 0.2293, 0.8618], ["O", 0.4971, 0.5004, 0.7033], ["O", 0.9834, 0.2533, 0.8438], ["O", 0.4348, 0.6268, 0.9109], ["O", 0.8708, 0.1701, 0.8991], ["O", 0.8938, 0.3843, 0.696], ["O", 0.1071, 0.7294, 0.8907], ["O", 0.8341, 0.1657, 0.9643], ["O", 0.0773, 0.521, 0.8097], ["Y", 0.5548, 0.7166, 0.8673], ["O", 0.9041, 0.7067, 0.6988], ["O", 0.1564, 0.3239, 0.9645], ["O", 0.0136, 0.4889, 0.6387], ["O", 0.2018, 0.4564, 0.6968], ["Y", 0.4584, 0.4019, 0.8035], ["Y", 0.3937, 0.5731, 0.6689], ["O", 0.7383, 0.825, 0.7458], ["Y", 0.7518, 0.8015, 0.7985], ["Y", 0.874, 0.5289, 0.6645], ["O", 0.8434, 0.1608, 0.639], ["O", 0.9568, 0.0327, 0.7938], ["Y", 0.8578, 0.0169, 0.9328], ["O", 0.6672, 0.8388, 0.9639], ["O", 0.6613, 0.5619, 0.7843], ["Y", 0.5792, 0.4008, 0.8722], ["Y", 0.7982, 0.2966, 0.738], ["Y", 0.3008, 0.4135, 0.9287], ["La", 0.2603, 0.3668, 0.732], ["Y", 0.8677, 0.3305, 0.9324], ["Y", 0.374, 0.8631, 0.666], ["O", 0.1328, 0.9753, 0.8529], ["O", 0.7798, 0.8547, 0.8472], ["O", 0.5384, 0.7851, 0.7916], ["O", 0.7109, 0.619, 0.8893], ["O", 0.4797, 0.7796, 0.6961], ["O", 0.3695, 0.958, 0.9127], ["O", 0.4764, 0.5025, 0.8465], ["Y", 0.1581, 0.9797, 0.9319], ["O", 0.8276, 0.67, 0.9631], ["O", 0.5119, 0.0148, 0.9646], ["Y", 0.9514, 0.0106, 0.7407], ["O", 0.5125, 0.0255, 0.6383], ["O", 0.671, 0.8654, 0.9073], ["O", 0.5758, 0.0644, 0.7508], ["Y", 0.0049, 0.2945, 0.6695], ["O", 0.1747, 0.8465, 0.6407], ["La", 0.1078, 0.5121, 0.8621], ["Y", 0.9679, 0.0533, 0.8618], ["O", 0.5025, 0.4908, 0.6397], ["O", 0.3918, 0.1819, 0.7796], ["O", 0.3015, 0.1979, 0.7034], ["Y", 0.4007, 0.1085, 0.7338], ["O", 0.3202, 0.1515, 0.9633], ["Y", 0.8173, 0.846, 0.6664], ["O", 0.1877, 0.3486, 0.6399], ["O", 0.6763, 0.3553, 0.6413], ["O", 0.6037, 0.3102, 0.7178], ["Y", 0.5485, 0.1166, 0.8018], ["O", 0.9824, 0.9517, 0.9038], ["O", 0.6837, 0.2911, 0.9012], ["O", 0.8933, 0.5327, 0.7534], ["O", 0.5961, 0.3215, 0.8275], ["O", 0.1575, 0.8288, 0.964], ["O", 0.1019, 0.9241, 0.7499], ["Y", 0.4946, 0.8485, 0.9335], ["O", 0.5611, 0.0534, 0.8496], ["O", 0.2634, 0.4045, 0.785], ["O", 0.329, 0.6767, 0.9634], ["Y", 0.307, 0.6952, 0.8], ["O", 0.3434, 0.7153, 0.8532], ["Y", 0.0974, 0.7341, 0.731], ["Y", 0.1637, 0.0204, 0.6717], ["O", 0.3238, 0.9081, 0.8124], ["O", 0.9944, 0.5054, 0.9647], ["Y", 0.5035, 0.1886, 0.9335], ["Y", 0.9268, 0.7329, 0.8655], ["Y", 0.328, 0.9119, 0.8627], ["O", 0.3344, 0.1673, 0.6406], ["O", 0.6467, 0.8157, 0.6388], ["Y", 0.1506, 0.6595, 0.9342], ["O", 0.9973, 0.988, 0.6381], ["O", 0.9287, 0.7362, 0.8158], ["O", 0.4893, 0.4968, 0.9625], ["O", 0.6809, 0.3297, 0.9634], ["La", 0.7047, 0.5766, 0.7328], ["Y", 0.0152, 0.2852, 0.795], ["Y", 0.4972, 0.3277, 0.6721], ["O", 0.4004, 0.2921, 0.9066], ["La", 0.1449, 0.9662, 0.801], ["O", 0.976, 0.0425, 0.6935], ["Y", 0.665, 0.6596, 0.934], ["Y", 0.5254, 0.8405, 0.7422], ["O", 0.2686, 0.9186, 0.7018], ["O", 0.8331, 0.6814, 0.6385], ["O", 0.7916, 0.2695, 0.7925], ["O", 0.0097, 0.9992, 0.9642], ["O", 0.9863, 0.2364, 0.7458], ["O", 0.8712, 0.4876, 0.8555]]}, "structure_after_r2scan": {"lattice_angstrom": [[9.228, 5.328, 0.0], [-9.228, 5.328, 0.0], [0.0, 0.0, 45.482]], "sites_fractional": [["Si", 0.0048, 0.4971, 0.6024], ["Si", 0.1675, 0.8346, 0.6036], ["Si", 0.9983, 0.9979, 0.6017], ["Si", 0.171, 0.3357, 0.6036], ["Si", 0.3334, 0.6701, 0.6011], ["Si", 0.3327, 0.1649, 0.6033], ["Si", 0.5014, 0.4982, 0.6031], ["Si", 0.6614, 0.8305, 0.6023], ["Si", 0.5044, 0.0069, 0.6025], ["Si", 0.6685, 0.3349, 0.604], ["Si", 0.8336, 0.6695, 0.602], ["Si", 0.834, 0.1644, 0.603], ["C", 0.1659, 0.6676, 0.5888], ["C", 0.3336, 0.0006, 0.5891], ["C", 0.1672, 0.1668, 0.5896], ["C", 0.3364, 0.5024, 0.5892], ["C", 0.5, 0.8369, 0.5884], ["C", 0.5002, 0.3316, 0.5897], ["C", 0.6655, 0.6651, 0.5887], ["C", 0.8312, 0.997, 0.5887], ["C", 0.6706, 0.1711, 0.5891], ["C", 0.836, 0.5012, 0.5901], ["C", 0.0015, 0.8334, 0.5886], ["C", 0.0026, 0.3315, 0.5888], ["Si", 0.1662, 0.667, 0.5472], ["Si", 0.333, 0.9999, 0.5475], ["Si", 0.1667, 0.1667, 0.5476], ["Si", 0.3339, 0.5003, 0.5474], ["Si", 0.5001, 0.8342, 0.5471], ["Si", 0.5, 0.3326, 0.5476], ["Si", 0.6661, 0.6661, 0.5473], ["Si", 0.8326, 0.9993, 0.5473], ["Si", 0.6674, 0.1678, 0.5475], ["Si", 0.8337, 0.4999, 0.5477], ["Si", 0.0005, 0.8331, 0.5472], ["Si", 0.0005, 0.3327, 0.5474], ["C", 0.1667, 0.5, 0.5334], ["C", 0.3333, 0.8333, 0.5334], ["C", 0.1667, 1.0, 0.5334], ["C", 0.3333, 0.3333, 0.5334], ["C", 0.5, 0.6667, 0.5334], ["C", 0.5, 0.1667, 0.5334], ["C", 0.6667, 0.5, 0.5334], ["C", 0.8333, 0.8333, 0.5334], ["C", 0.6667, 1.0, 0.5334], ["C", 0.8333, 0.3333, 0.5334], ["C", 0.0, 0.6667, 0.5334], ["C", 0.0, 0.1667, 0.5334], ["Si", 0.1667, 0.5, 0.4918], ["Si", 0.3333, 0.8333, 0.4918], ["Si", 0.1667, 1.0, 0.4918], ["Si", 0.3333, 0.3333, 0.4918], ["Si", 0.5, 0.6667, 0.4918], ["Si", 0.5, 0.1667, 0.4918], ["Si", 0.6667, 0.5, 0.4918], ["Si", 0.8333, 0.8333, 0.4918], ["Si", 0.6667, 1.0, 0.4918], ["Si", 0.8333, 0.3333, 0.4918], ["Si", 0.0, 0.6667, 0.4918], ["Si", 0.0, 0.1667, 0.4918], ["C", 0.1667, 0.6667, 0.4779], ["C", 0.3333, 0.0, 0.4779], ["C", 0.1667, 0.1667, 0.4779], ["C", 0.3333, 0.5, 0.4779], ["C", 0.5, 0.8333, 0.4779], ["C", 0.5, 0.3333, 0.4779], ["C", 0.6667, 0.6667, 0.4779], ["C", 0.8333, 0.0, 0.4779], ["C", 0.6667, 0.1667, 0.4779], ["C", 0.8333, 0.5, 0.4779], ["C", 0.0, 0.8333, 0.4779], ["C", 0.0, 0.3333, 0.4779], ["Si", 0.1667, 0.6667, 0.4364], ["Si", 0.3333, 0.0, 0.4364], ["Si", 0.1667, 0.1667, 0.4364], ["Si", 0.3333, 0.5, 0.4364], ["Si", 0.5, 0.8333, 0.4364], ["Si", 0.5, 0.3333, 0.4364], ["Si", 0.6667, 0.6667, 0.4364], ["Si", 0.8333, 0.0, 0.4364], ["Si", 0.6667, 0.1667, 0.4364], ["Si", 0.8333, 0.5, 0.4364], ["Si", 0.0, 0.8333, 0.4364], ["Si", 0.0, 0.3333, 0.4364], ["C", 1.0, 0.5, 0.4227], ["C", 0.1667, 0.8333, 0.4227], ["C", 0.0, 0.0, 0.4227], ["C", 0.1667, 0.3333, 0.4227], ["C", 0.3333, 0.6667, 0.4227], ["C", 0.3333, 0.1667, 0.4227], ["C", 0.5, 0.5, 0.4227], ["C", 0.6667, 0.8333, 0.4227], ["C", 0.5, 1.0, 0.4227], ["C", 0.6667, 0.3333, 0.4227], ["C", 0.8333, 0.6667, 0.4227], ["C", 0.8333, 0.1667, 0.4227], ["Si", 1.0, 0.5, 0.3811], ["Si", 0.1667, 0.8333, 0.3811], ["Si", 0.0, 0.0, 0.3811], ["Si", 0.1667, 0.3333, 0.3811], ["Si", 0.3333, 0.6667, 0.3811], ["Si", 0.3333, 0.1667, 0.3811], ["Si", 0.5, 0.5, 0.3811], ["Si", 0.6667, 0.8333, 0.3811], ["Si", 0.5, 1.0, 0.3811], ["Si", 0.6667, 0.3333, 0.3811], ["Si", 0.8333, 0.6667, 0.3811], ["Si", 0.8333, 0.1667, 0.3811], ["C", 0.1667, 0.6667, 0.3672], ["C", 0.3333, 0.0, 0.3672], ["C", 0.1667, 0.1667, 0.3672], ["C", 0.3333, 0.5, 0.3672], ["C", 0.5, 0.8333, 0.3672], ["C", 0.5, 0.3333, 0.3672], ["C", 0.6667, 0.6667, 0.3672], ["C", 0.8333, 0.0, 0.3672], ["C", 0.6667, 0.1667, 0.3672], ["C", 0.8333, 0.5, 0.3672], ["C", 0.0, 0.8333, 0.3672], ["C", 0.0, 0.3333, 0.3672], ["H", 0.1667, 0.6667, 0.3437], ["H", 0.3333, 0.0, 0.3437], ["H", 0.1667, 0.1667, 0.3437], ["H", 0.3333, 0.5, 0.3437], ["H", 0.5, 0.8333, 0.3437], ["H", 0.5, 0.3333, 0.3437], ["H", 0.6667, 0.6667, 0.3437], ["H", 0.8333, 0.0, 0.3437], ["H", 0.6667, 0.1667, 0.3437], ["H", 0.8333, 0.5, 0.3437], ["H", 0.0, 0.8333, 0.3437], ["H", 0.0, 0.3333, 0.3437], ["Si", 0.9974, 0.5002, 0.0004], ["Si", 0.164, 0.8315, 0.0004], ["Si", 0.0016, 0.9992, 0.0006], ["Si", 0.1621, 0.3301, 0.9996], ["Si", 0.331, 0.6662, 0.9996], ["Si", 0.3295, 0.1639, 0.9996], ["Si", 0.4963, 0.4975, 0.999], ["Si", 0.6659, 0.8328, 0.0004], ["Si", 0.5015, 0.0027, 0.0002], ["Si", 0.6693, 0.3334, 0.9991], ["Si", 0.8325, 0.6668, 0.9986], ["Si", 0.8321, 0.1662, 0.0005], ["C", 0.1655, 0.666, 0.0136], ["C", 0.3321, 0.9988, 0.0134], ["C", 0.1661, 0.1664, 0.014], ["C", 0.331, 0.4992, 0.0129], ["C", 0.4989, 0.8333, 0.0132], ["C", 0.4993, 0.3318, 0.0122], ["C", 0.6642, 0.6649, 0.0129], ["C", 0.8334, 0.9993, 0.0134], ["C", 0.667, 0.1673, 0.0141], ["C", 0.832, 0.5008, 0.0134], ["C", 0.9985, 0.8318, 0.0138], ["C", 0.998, 0.3334, 0.0137], ["Si", 0.1664, 0.6664, 0.0553], ["Si", 0.333, 0.9997, 0.0552], ["Si", 0.1667, 0.1666, 0.0553], ["Si", 0.3329, 0.4998, 0.0549], ["Si", 0.4996, 0.8331, 0.0552], ["Si", 0.4999, 0.333, 0.0547], ["Si", 0.6661, 0.666, 0.0549], ["Si", 0.8334, 0.9998, 0.0553], ["Si", 0.6668, 0.167, 0.0554], ["Si", 0.8328, 0.5001, 0.0551], ["Si", 0.9995, 0.8327, 0.0553], ["Si", 0.9995, 0.3333, 0.0553], ["C", 0.1667, 0.5, 0.0691], ["C", 0.3333, 0.8333, 0.0691], ["C", 0.1667, 1.0, 0.0691], ["C", 0.3333, 0.3333, 0.0691], ["C", 0.5, 0.6667, 0.0691], ["C", 0.5, 0.1667, 0.0691], ["C", 0.6667, 0.5, 0.0691], ["C", 0.8333, 0.8333, 0.0691], ["C", 0.6667, 1.0, 0.0691], ["C", 0.8333, 0.3333, 0.0691], ["C", 0.0, 0.6667, 0.0691], ["C", 0.0, 0.1667, 0.0691], ["Si", 0.1667, 0.5, 0.1107], ["Si", 0.3333, 0.8333, 0.1107], ["Si", 0.1667, 1.0, 0.1107], ["Si", 0.3333, 0.3333, 0.1107], ["Si", 0.5, 0.6667, 0.1107], ["Si", 0.5, 0.1667, 0.1107], ["Si", 0.6667, 0.5, 0.1107], ["Si", 0.8333, 0.8333, 0.1107], ["Si", 0.6667, 1.0, 0.1107], ["Si", 0.8333, 0.3333, 0.1107], ["Si", 0.0, 0.6667, 0.1107], ["Si", 0.0, 0.1667, 0.1107], ["C", 0.1667, 0.6667, 0.1246], ["C", 0.3333, 0.0, 0.1246], ["C", 0.1667, 0.1667, 0.1246], ["C", 0.3333, 0.5, 0.1246], ["C", 0.5, 0.8333, 0.1246], ["C", 0.5, 0.3333, 0.1246], ["C", 0.6667, 0.6667, 0.1246], ["C", 0.8333, 0.0, 0.1246], ["C", 0.6667, 0.1667, 0.1246], ["C", 0.8333, 0.5, 0.1246], ["C", 0.0, 0.8333, 0.1246], ["C", 0.0, 0.3333, 0.1246], ["Si", 0.1667, 0.6667, 0.1661], ["Si", 0.3333, 0.0, 0.1661], ["Si", 0.1667, 0.1667, 0.1661], ["Si", 0.3333, 0.5, 0.1661], ["Si", 0.5, 0.8333, 0.1661], ["Si", 0.5, 0.3333, 0.1661], ["Si", 0.6667, 0.6667, 0.1661], ["Si", 0.8333, 0.0, 0.1661], ["Si", 0.6667, 0.1667, 0.1661], ["Si", 0.8333, 0.5, 0.1661], ["Si", 0.0, 0.8333, 0.1661], ["Si", 0.0, 0.3333, 0.1661], ["C", 1.0, 0.5, 0.1798], ["C", 0.1667, 0.8333, 0.1798], ["C", 0.0, 0.0, 0.1798], ["C", 0.1667, 0.3333, 0.1798], ["C", 0.3333, 0.6667, 0.1798], ["C", 0.3333, 0.1667, 0.1798], ["C", 0.5, 0.5, 0.1798], ["C", 0.6667, 0.8333, 0.1798], ["C", 0.5, 1.0, 0.1798], ["C", 0.6667, 0.3333, 0.1798], ["C", 0.8333, 0.6667, 0.1798], ["C", 0.8333, 0.1667, 0.1798], ["Si", 1.0, 0.5, 0.2214], ["Si", 0.1667, 0.8333, 0.2214], ["Si", 0.0, 0.0, 0.2214], ["Si", 0.1667, 0.3333, 0.2214], ["Si", 0.3333, 0.6667, 0.2214], ["Si", 0.3333, 0.1667, 0.2214], ["Si", 0.5, 0.5, 0.2214], ["Si", 0.6667, 0.8333, 0.2214], ["Si", 0.5, 1.0, 0.2214], ["Si", 0.6667, 0.3333, 0.2214], ["Si", 0.8333, 0.6667, 0.2214], ["Si", 0.8333, 0.1667, 0.2214], ["C", 0.1667, 0.6667, 0.2353], ["C", 0.3333, 0.0, 0.2353], ["C", 0.1667, 0.1667, 0.2353], ["C", 0.3333, 0.5, 0.2353], ["C", 0.5, 0.8333, 0.2353], ["C", 0.5, 0.3333, 0.2353], ["C", 0.6667, 0.6667, 0.2353], ["C", 0.8333, 0.0, 0.2353], ["C", 0.6667, 0.1667, 0.2353], ["C", 0.8333, 0.5, 0.2353], ["C", 0.0, 0.8333, 0.2353], ["C", 0.0, 0.3333, 0.2353], ["H", 0.1667, 0.6667, 0.2588], ["H", 0.3333, 0.0, 0.2588], ["H", 0.1667, 0.1667, 0.2588], ["H", 0.3333, 0.5, 0.2588], ["H", 0.5, 0.8333, 0.2588], ["H", 0.5, 0.3333, 0.2588], ["H", 0.6667, 0.6667, 0.2588], ["H", 0.8333, 0.0, 0.2588], ["H", 0.6667, 0.1667, 0.2588], ["H", 0.8333, 0.5, 0.2588], ["H", 0.0, 0.8333, 0.2588], ["H", 0.0, 0.3333, 0.2588], ["O", 0.2792, 0.7261, 0.7533], ["O", 0.1024, 0.4553, 0.9121], ["O", 0.33, 0.6791, 0.6372], ["Y", 0.8405, 0.4918, 0.803], ["Y", 0.7578, 0.2179, 0.8621], ["O", 0.4933, 0.4938, 0.7029], ["O", 0.9728, 0.241, 0.8432], ["O", 0.4361, 0.6245, 0.9107], ["O", 0.8684, 0.1668, 0.8991], ["O", 0.8862, 0.3719, 0.6953], ["O", 0.1027, 0.7183, 0.8884], ["O", 0.8323, 0.1644, 0.9641], ["O", 0.0691, 0.5102, 0.809], ["Y", 0.5515, 0.711, 0.8674], ["O", 0.8985, 0.6942, 0.6988], ["O", 0.1539, 0.3215, 0.9641], ["O", 0.0114, 0.4869, 0.6386], ["O", 0.1966, 0.451, 0.6969], ["Y", 0.4517, 0.3909, 0.8036], ["Y", 0.3861, 0.5638, 0.6682], ["O", 0.7332, 0.8158, 0.7457], ["Y", 0.7458, 0.7902, 0.7979], ["Y", 0.8679, 0.519, 0.664], ["O", 0.8398, 0.1602, 0.6384], ["O", 0.9511, 0.0234, 0.7924], ["Y", 0.8564, 0.0149, 0.9335], ["O", 0.6667, 0.8363, 0.9635], ["O", 0.6536, 0.5488, 0.7839], ["Y", 0.5785, 0.3959, 0.8721], ["Y", 0.7902, 0.2861, 0.7371], ["Y", 0.3028, 0.4125, 0.9295], ["La", 0.2536, 0.3602, 0.7317], ["Y", 0.8669, 0.329, 0.9326], ["Y", 0.3737, 0.8591, 0.6653], ["O", 0.1229, 0.9645, 0.8521], ["O", 0.7768, 0.8445, 0.8466], ["O", 0.5314, 0.7708, 0.7909], ["O", 0.7097, 0.6142, 0.8891], ["O", 0.4768, 0.7727, 0.6957], ["O", 0.365, 0.9483, 0.9121], ["O", 0.4797, 0.4999, 0.8457], ["Y", 0.1564, 0.9801, 0.9333], ["O", 0.8282, 0.6706, 0.9627], ["O", 0.5104, 0.0122, 0.9641], ["Y", 0.946, 0.0016, 0.7403], ["O", 0.51, 0.0223, 0.6381], ["O", 0.6725, 0.8638, 0.9067], ["O", 0.5663, 0.052, 0.7502], ["Y", 0.9997, 0.2836, 0.6691], ["O", 0.1744, 0.8437, 0.6402], ["La", 0.0986, 0.503, 0.8618], ["Y", 0.96, 0.0442, 0.8623], ["O", 0.4999, 0.4874, 0.6396], ["O", 0.3834, 0.1702, 0.7794], ["O", 0.2953, 0.19, 0.7032], ["Y", 0.3928, 0.0984, 0.7334], ["O", 0.3209, 0.1525, 0.9631], ["Y", 0.8118, 0.8389, 0.6657], ["O", 0.1845, 0.3466, 0.6397], ["O", 0.6711, 0.3507, 0.6408], ["O", 0.5968, 0.2999, 0.7171], ["Y", 0.5405, 0.1044, 0.8014], ["O", 0.9842, 0.9547, 0.9042], ["O", 0.6799, 0.2839, 0.9009], ["O", 0.8865, 0.5214, 0.7527], ["O", 0.5852, 0.3065, 0.8276], ["O", 0.1574, 0.8262, 0.9638], ["O", 0.094, 0.9107, 0.7495], ["Y", 0.4955, 0.8454, 0.9336], ["O", 0.5567, 0.0391, 0.8489], ["O", 0.2568, 0.3945, 0.7852], ["O", 0.3277, 0.673, 0.9628], ["Y", 0.3004, 0.6827, 0.7996], ["O", 0.3363, 0.7033, 0.8524], ["Y", 0.0913, 0.7234, 0.7302], ["Y", 0.1591, 0.0128, 0.6708], ["O", 0.3165, 0.8964, 0.8119], ["O", 0.9954, 0.5049, 0.9641], ["Y", 0.502, 0.183, 0.9337], ["Y", 0.9214, 0.7248, 0.864], ["Y", 0.3206, 0.9003, 0.8624], ["O", 0.3294, 0.1627, 0.6403], ["O", 0.6474, 0.8164, 0.6381], ["Y", 0.1511, 0.6584, 0.9336], ["O", 0.9933, 0.9853, 0.6379], ["O", 0.9226, 0.7259, 0.8143], ["O", 0.4899, 0.4962, 0.9623], ["O", 0.6792, 0.3281, 0.9628], ["La", 0.7003, 0.5683, 0.7323], ["Y", 0.0072, 0.2754, 0.7944], ["Y", 0.4918, 0.3202, 0.6714], ["O", 0.4011, 0.2902, 0.9062], ["La", 0.138, 0.9564, 0.8004], ["O", 0.9689, 0.0344, 0.6932], ["Y", 0.6653, 0.6567, 0.934], ["Y", 0.5178, 0.8285, 0.7418], ["O", 0.2629, 0.9096, 0.7014], ["O", 0.8324, 0.6774, 0.6384], ["O", 0.7832, 0.259, 0.7913], ["O", 0.0088, 0.998, 0.9644], ["O", 0.9796, 0.2269, 0.7455], ["O", 0.8609, 0.4785, 0.8545]]}, "definitions": "The barrier for holes is the channel's valence edge less the insulator's, and that for electrons is the insulator's conduction edge less the channel's. By our own rule, the glass's valence edge passes over one filled level for every 20 anions, which in oxides usually puts it 0.2 to 0.7 eV under the highest, and with nitrogen can put it further. Its conduction edge passes over up to as many empty levels that are spread over fewer than ten atoms.", "notes_on_the_results": {"caveats": ["Half or more of this design's stacks partly crystallised, so its mean barriers aren't those of a wholly amorphous insulator."]}, "run_times": ["r²SCAN and HSE06 on the channel's crystal (8 atoms): 8 s on 16 vCPUs (Intel Xeon).", "melt, quench and vibrations of the glass with PET-MAD, 6 runs (100 atoms): 885 to 1,551 s each on 4 vCPUs (AMD EPYC, Intel Xeon).", "r²SCAN relaxation of the glass in the DFT code, 6 runs (100 atoms): 104 to 495 s each on 16 vCPUs (AMD EPYC, Intel Xeon).", "levels of the glass in the DFT code, once with HSE06 and twice with dielectric-dependent PBE0, 6 runs (100 atoms): 211 to 516 s each on 16 vCPUs (AMD EPYC, Intel Xeon).", "melt and quench of the insulator on the channel with PET-MAD, 10 runs (270 atoms): 835 to 1,070 s each on 16 vCPUs (AMD EPYC, Intel Xeon).", "r²SCAN relaxation of the stack in the DFT code, 10 runs (366 atoms): 202 to 827 s each on 16 vCPUs (Intel Xeon)."]}